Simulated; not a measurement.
{"formula": "TaPt2", "space_group": "Cmcm", "property": "electron–phonon coupling and superconductivity", "method": {"name": "Harmonic phonons and their coupling to the electrons by linear response in r²SCAN, without spin–orbit coupling, and then the isotropic Eliashberg equations, with an assumed μ* of 0.13, the conventional value (arXiv:cond-mat/9604124), which we take at the phonons' root mean square energy", "program": "dft", "known_error": "In our tests on 39 superconductors it gave 0.3 to 5.5 times the measured transition temperature, and typically 1.3 times, on 20 its λ was typically 1.5 times the value inferred from experiment, and a few metals that hardly superconduct, or don't, got transitions of up to 12 K."}, "notes": ["The mesh of phonons stands for a supercell 14 Å wide. The electrons' smearing of 0.4 eV, with which the phonons were calculated, can hide a weak charge-density wave. For the sums over the Fermi surface, the phonons and their coupling were interpolated onto a much denser mesh.", "Spin–orbit coupling is left out, which may matter with Ta and Pt.", "A transition temperature of zero means that none was found down to 0.1 K.", "Our own script gets the gap at 0 K, which is Δ and not 2Δ, from the isotropic transition by Mitrović's fit, the coherence length from that gap, and the penetration depth from λ and the plasma energy, as means over directions for a crystal without defects."], "caution": "Some of these results are doubtful; see the notes after them.", "values": {"electron_phonon_coupling_lambda": 0.41, "lambda_by_the_element_that_moves": {"Ta": 0.1, "Pt": 0.31}, "three_lowest_branches_share_of_lambda_percent": 39, "most_strongly_coupled_share_of_the_zone_that_gives_half_of_lambda_percent": 43, "superconducting_temperature_K": 0.22, "superconducting_temperature_at_other_mu_star_K": {"0.10": 0.5, "0.16": 0}, "superconducting_temperature_anisotropic_K": 0.28, "superconducting_temperature_by_mcmillans_formula_K": 0.26, "superconducting_temperature_by_allen_and_dynes_formula_K": 0.27, "superconducting_gap_meV": 0.034, "london_penetration_depth_nm": 54, "coherence_length_nm": 2500, "sommerfeld_coefficient_with_phonon_enhancement_mJ_per_K2_per_mol_of_formula_units": 3.5, "states_of_both_spins_at_fermi_level_per_eV_per_atom": 0.35, "plasma_energy_eV": 4.4, "root_mean_square_fermi_speed_1e6_m_per_s": 0.58, "coupling_weighted_logarithmic_mean_phonon_energy_meV": 9.6, "coupling_weighted_root_mean_square_phonon_energy_meV": 12, "lambda_times_mean_square_phonon_energy_meV2": 58, "phonon_energy_below_which_half_of_lambda_lies_meV": 10, "highest_phonon_energy_meV": 25}, "structure": {"cell": {"a": 8.433, "b": 4.809, "c": 4.769}, "sites": [["Ta", "4c", 0, 0.2323, 0.25], ["Pt", "8g", 0.162, 0.7211, 0.25]], "relaxed_in": "r²SCAN", "starting_structure": "a measured one from the Crystallography Open Database"}, "ground_state": {"method": "r²SCAN", "program": "dft", "energy_above_hull_meV_per_atom": 0, "magnetic_order": "none"}, "notes_on_the_results": {"notes": ["The anisotropic transition temperature is from equations that let the gap vary over the Fermi surface, and follow the density of states away from the Fermi level. At a quarter of that temperature, the middle 90% of the states at the Fermi level have gaps of 0.023 to 0.058 meV, a spread of 89% of their mean. With a transition under 1 K, that spread is unsure, and isn't among the values.", "With an eighth of the points on the mesh for the Fermi surface, λ comes out within 1%, and the transition within 0.1 K. The full mesh's density of states is within 3% of the converged one. The phonons' own mesh wasn't refined. The phonons were calculated directly at none of the wavevectors that would double the primitive cell, so an instability there could be missed."]}, "run_times": {"this_property": ["r²SCAN single point, 2 runs (6 atoms): 4 s (96 k-points) and 12 s (900 k-points) on 4 vCPUs (Intel Xeon).", "r²SCAN relaxation (6 atoms, 448 k-points, 3 steps): 11 s on 4 vCPUs (Intel Xeon).", "r²SCAN DFPT electron–phonon coupling with its ground state, Boltzmann resistivity and Eliashberg equations (6 atoms, 6×6×6 k-mesh, 3×3×3 q-mesh, 18×18×18 fine k- and q-mesh): 15 min on 60 vCPUs (AMD EPYC).", "Together these used 15 vCPU-hours."]}}